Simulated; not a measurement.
{"formula": "NdIr3B2", "space_group": "P6/mmm", "property": "optical response and colour of a metal", "method": {"name": "r²SCAN", "program": "our DFT code", "known_error": "In our tests on 21 metals, its reflectance near 633 nm missed the measured one by 4 percentage points in the median, but by 19 to 28 in copper, TiN and AuAl₂, and in an earlier test by 38 in VN."}, "notes": ["The spectrum is that of independent particles, without local fields or spin–orbit coupling. The free electrons' damping isn't calculated, but taken as 0.1 eV. The transitions between bands are smeared by 0.1 eV, and their lifetimes, which would smooth peaks and dips, are left out.", "A reflectance is a flat surface's at normal incidence, and the colour is that of its mirror reflection in daylight. They and ε are means over polarisations. The film is free-standing and has that mean ε, and the sunlight is AM1.5G. The sphere is far smaller than the wavelength, and a value for a range is a mean over photon energy. The dip is the lowest clear local minimum from 390 to 750 nm, and its place is only rough.", "The 4f electrons of Nd are held in the core, so every transition from or to them is missing.", "The lowest plasmon is taken as the first energy at which ε₁ rises through zero with an ε₂ under 2, or under 5 if that zero is sharp. The strongest peak of energy loss can lie far higher. Over 8 eV ε₁ often grazes zero, so the plasmon can be many eV wide, and another zero could have counted. Its energy hasn't been tested against measurement.", "The remaining notes are on the crystal's structure and ground state.", "Nd is calculated as trivalent, with its 4f electrons held in the core, so their moment and levels are left out. Its PAW file is pslibrary's, regenerated with an added f projector that was set by agreement with VASP.", "The ground state's values with spin–orbit coupling are our DFT code's without it, plus the changes that VASP finds in r²SCAN, since our DFT code can't add it with our PAW files that hold 4f electrons in the core."], "values": {"unscreened_plasma_energy_of_free_electrons_eV": 4.26, "least_unscreened_plasma_energy_over_polarisations_eV": 3.51, "polarisation_of_plasmon_and_onset": "along c", "lowest_plasmon_eV": 15.86, "interband_onset_eV": null, "reflectance_percent": {"450 nm": 46, "550 nm": 55, "633 nm": 57, "650 nm": 56}, "permittivity_at_633_nm": {"ε1": 8.5, "ε2": 25}, "dip_in_reflectance": {"wavelength_nm": 430, "reflectance_percent": 43}, "interband_ε2": {"0.5 eV": 41, "0.75 eV": 39, "1 eV": 23, "1.25 eV": 17, "1.5 eV": 21, "2 eV": 26, "3 eV": 17, "5 eV": 11}, "colour_CIELAB": {"L*": 79, "a*": -1, "b*": 9, "C*": 9}, "sunlight_absorbed_by_an_opaque_piece_percent": 45, "daylight_through_a_10_nm_film_percent": 21, "width_of_hyperbolic_range_eV": 0.0, "absorption_of_a_small_sphere_in_water_um2_per_um3": {"400 to 700 nm": 13, "700 to 1350 nm": 4.8}, "mean_interband_ε2_from_800_to_2500_nm": 27}, "structure": {"cell": {"a": 5.518, "c": 3.119}, "sites": [["Nd", "1a", 0, 0, 0], ["Ir", "3g", 0.5, 0, 0.5], ["B", "2c", "1/3", "2/3", 0]], "relaxed_in": "r²SCAN", "starting_structure": "a calculated one from the Materials Project"}, "ground_state": {"method": "r²SCAN", "program": "our DFT code", "energy_above_hull_meV_per_atom": 31, "magnetic_order_without_4f_moments": "none"}, "notes_on_the_results": {"notes": ["The free electrons' plasma energy is 4.26 eV (3.5 across c and 5.5 along c). The plasmon is given for light polarised along c, where the crystal conducts best. That polarisation's ε₁ first rises through zero at 1.38 eV, but with an ε₂ of 16 that is too damped to count as a plasmon. The lowest zero that is sharp, or has little loss, is the plasmon at 15.86 eV.", "Up to 8 eV, the mean ε₂ of the transitions between bands has local peaks of 26 at 2.0 eV and 12 at 4.8 eV. For light polarised along c, the ε₂ of the transitions between bands is already over 1 at 0.3 eV, the lowest energy that is looked at, so no onset is given. A clear window, in which it stays under 1 just above the plasmon, is looked for only where the plasmon lies under 5 eV.", "At 633 nm, by axis, ε is 17 + 27i across c and −7.8 + 21i along c. Depending on the polarisation, it reflects 54% across c and 63% along c, a contrast of 9 points.", "Between 0.5 and 5 eV, a small sphere of it in water absorbs with its most prominent peak at 2.76 eV, where its cross-section for each volume is 21 μm² per μm³ and ε is −0.86 + 7.2i for the polarisation that absorbs most. By 5 eV that cross-section has risen further, to 47. The sphere's plasmon needs ε₁ near −3.5 and a small ε₂.", "From 6.11 eV to 8 eV, the highest that is looked at, ε₁ is negative for one polarisation and positive for another, and that is the widest of several such stretches. But to count as hyperbolic it has to be larger in size than ε₂ in both, and no such range is 0.05 eV wide. Within that stretch it comes nearest at 7.79 eV, where ε is 0.89 + 7.6i across c and −0.94 + 8.6i along c."]}, "run_times": {"this_property": ["Our DFT code, r²SCAN single point with independent-particle optics (6 atoms, 896 k-points, 47 empty bands): 15 min on 4 vCPUs (AMD EPYC)."]}}